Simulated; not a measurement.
{"formula": "Fe2RuPt8", "space_group": "C2/m", "property": "magnetocrystalline anisotropy and orbital moments", "method": {"name": "r²SCAN with spin–orbit coupling, in the projected form, by second variation, summed by tetrahedra, without the spins' canting", "program": "dft", "known_error": "On 20 ferromagnetic metals in our tests, given their measured structures and orders, it had the measured easy direction for 16 and the anisotropy constant within a factor of two for 10, but another order can reverse its sign. r²SCAN has no unique form for spins that can tilt. On 60 random magnets with small cells, in the DFT code but with smearing, older PAW data and coarser k-meshes, the spin–orbit part in its multicollinear form, which we trust less, differed from the projected form's by a median of 21%, and had the other sign for 6."}, "notes": ["The anisotropy field is 2K/M, the magnetic hardness is √(K/μ₀M²), and the bound on the energy product is for a coercivity as large as that field.", "With so heavy an element, second variation can be a third off a self-consistent result.", "The anisotropy is for 0 K, and includes the dipolar energy. We haven't tested the orbital moments against measurements.", "An element's sites are numbered as they come in the structure.", "The remaining notes are on the crystal's structure and ground state.", "r²SCAN puts the magnetic metals Cr, Fe and Co too low in energy beside many of their compounds, so one that has been made can seem unstable, most of all where that element is among its competing phases.", "The magnetic orders were compared without spin–orbit coupling, which is strong on Ru, and can change which is lowest.", "r²SCAN can give a metal moments that are too large, or that the real one lacks, and can choose the wrong order."], "structure": {"cell": {"a": 13.998, "b": 3.918, "c": 6.177, "beta": 105.88}, "sites": [["Fe", "4i", 0.2769, 0, 0.3561], ["Ru", "2a", 0, 0, 0], ["Pt", "4i", 0.1001, 0, 0.4554], ["Pt", "4i", 0.1814, 0, 0.9155], ["Pt", "4i", 0.3582, 0, 0.8042], ["Pt", "4i", 0.4541, 0, 0.2709]], "relaxed_in": "r²SCAN", "starting_structure": "a calculated one from the Alexandria database"}, "values": {"anisotropy_constant_MJ_per_m3": 0.67, "anisotropy_energy_meV_per_magnetic_atom": 0.23, "easy_axis": "b", "hard_axis": "[−0.52 0 1]", "direction_is_clear_of_the_k_point_error": true, "anisotropy_field_T": 2.1, "magnetic_hardness_parameter": 1.11, "bound_on_the_energy_product_kJ_per_m3": 136, "spin_magnetisation_T": 0.83, "orbital_moments_μB": {"spins along b": {"Fe": 0.074, "Ru": 0.082, "Pt1": 0.078, "Pt2": 0.07, "Pt3": 0.074, "Pt4": 0.07}, "spins along [0.40 0 1]": {"Fe": 0.081, "Ru": 0.073, "Pt1": 0.087, "Pt2": 0.076, "Pt3": 0.066, "Pt4": 0.056}}}, "ground_state": {"method": "r²SCAN", "program": "dft", "energy_above_hull_meV_per_atom": 68, "magnetic_order": "ferromagnetic"}, "notes_on_the_results": {"notes": ["Spin–orbit coupling is added to the collinear state by second variation. In r²SCAN the spin moments within atomic spheres are Fe 3.48, Ru 1.84, Pt1 0.38, Pt2 0.40, Pt3 0.39, Pt4 0.34 μB. The magnetic atoms are taken to be those of Fe and Ru.", "The easiest direction is b. Spins along [0.40 0 1] cost 0.229 meV per magnetic atom more, and along [−0.52 0 1], the hardest, 2.165. The barrier between the first two is K = 0.67 MJ/m³, to within about 0.10 from the k-points and how they are summed.", "In meV per magnetic atom, the energy along [0.40 0 1] less that along b is made of +0.181 from spin–orbit coupling in second variation with smearing, +0.026 from removing the smearing and +0.021 from the dipolar fields between the atoms (without a sample's shape). Half the change in each element's spin–orbit energy is Fe +0.105, Ru −0.059, Pt +0.298. That splits what two elements cause together equally between them, and would add up to the first part if second order were exact. Here the shares add up to +0.344, which is far from it, so they are at best a rough guide to which element causes the anisotropy.", "Orbital moments are means over a site's atoms, projected on orthogonalised (Löwdin) atomic orbitals, in second variation, and positive where parallel to the atom's spin.", "The dipolar part is summed over the spin density of the run without spin–orbit coupling. It leaves out each atom's field on itself, taking an atom to be all the points that lie nearest to it.", "In its projected form, r²SCAN sees the spin density only along the direction that is being tested, so a tilt of the spins away from that direction has no exchange field. Symmetry lets the spins cant when they lie along some of these directions. The projected form leaves out the energy of that canting, which can exceed the whole anisotropy, and reverse its sign.", "The finest k-mesh has 7,290 points. The directions' energies are summed on it by tetrahedra, which have no smearing but converge more slowly with the k-mesh. The density, the spin and orbital moments and the elements' shares have a Gaussian smearing of 0.1 eV. The PAW data and the cutoff, of 627 eV, are the defaults of the DFT code."]}, "run_times": {"this_property": ["r²SCAN single point (11 atoms, 270 k-points, spin-polarised): 42 s on 8 vCPUs (Intel Xeon).", "NumPy and SciPy, dipolar sum over the spin density: 4 s on 8 vCPUs (Intel Xeon).", "r²SCAN single point with force-theorem magnetic anisotropy, continued from the converged state, 2 runs (11 atoms, 270 k-points, spin-polarised): 10 min (2,160-point k-mesh for the non-self-consistent bands) and 21 min (7,290-point k-mesh for the non-self-consistent bands) on 8 vCPUs (Intel Xeon).", "Together these used 4.3 vCPU-hours."]}}